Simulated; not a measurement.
{"formula": "Mg2PtZn6", "space_group": "P-3m1", "property": "orbital make-up of the electronic states", "method": {"name": "r²SCAN, with Löwdin's projections of the states", "program": "our DFT code", "known_error": "In our tests on 61 crystals, our DFT code and VASP agreed within 0.05 eV on a centre and 1 point on a share nine times in ten, but another choice of orbitals often changes a share by 10 to 60% of itself, and typically moves a centre by 0.1 eV, or by 0.3 for an early metal's d and 0.7 for a metal's p."}, "notes": ["Our DFT code projects the states on free atoms' orbitals, made orthogonal by Löwdin's method, and our own script averages over energy, so counts and shares are approximate.", "A shell's centre is the mean energy of the middle 80% of its filled states, over all its element's atoms, and its marks are the means around their 10% and 90% points. Its count includes its share of the bonds, so a formally empty shell has one too.", "In our tests against measurement (in arXiv:1505.05245 and arXiv:2007.11150), r²SCAN put the d states of Zn and Cd 1.6 to 3.2 eV too high.", "Energies are from the Fermi level, and states are counted down to −12 eV, or −17 for Zn 3d. A shell may have gaps between its marks, so its centre is a mean and needn't be a level. Weight in a distant band can pull a mark far out, and the centre too.", "Densities of states are of both spins, and are converged to about 5%, except beside narrow peaks and in dips. Those at the Fermi level are averaged over about 0.1 eV, so beside a steep edge they take in its tail.", "These states are calculated without spin–orbit coupling, which would split Pt 5d."], "caution": "Some of these results are doubtful; see the notes after them.", "values": {"filled_shells": {"Pt 5d": {"electrons_per_atom": 9.4, "centre_eV": -3.68, "lower_mark_eV": -5.5, "upper_mark_eV": -2.3}, "Zn 3d": {"electrons_per_atom": 10.0, "centre_eV": -7.71, "lower_mark_eV": -8.3, "upper_mark_eV": -7.1}}, "states_at_the_fermi_level_per_eV_per_atom": 0.32, "mean_states_per_eV_per_atom_in_ranges_from_the_fermi_level": {"−1.5 to 0 eV": 0.31, "−0.3 to 0 eV": 0.31, "0 to 0.3 eV": 0.34, "0 to 1.5 eV": 0.28}, "shares_at_the_fermi_level_percent": {"Pt 5d": 7, "Zn 3d": 1, "the rest": 91}, "states_at_the_fermi_level_per_eV_per_atom_of_its_element": {"Pt 5d": 0.21, "Zn 3d": 0.007}}, "structure": {"cell": {"a": 5.108, "c": 6.419}, "sites": [["Mg", "2d", "1/3", "2/3", 0.0784], ["Pt", "1a", 0, 0, 0], ["Zn", "6i", 0.1703, 0.8297, 0.6692]], "relaxed_in": "r²SCAN", "starting_structure": "a calculated one from the Alexandria database"}, "ground_state": {"method": "r²SCAN", "program": "our DFT code", "energy_above_hull_meV_per_atom": 77, "magnetic_order": "none"}, "notes_on_the_results": {"notes": ["Within 1.5 eV of the Fermi level the density of states, per eV and atom and averaged over about 0.1 eV, is highest (0.37) at +0.40 eV. Within 1.5 eV of the Fermi level it is lowest (0.20) at +1.20 eV.", "The rest of the states lies in shells that aren't named, such as most elements' outer s, or in no orbital, as between the atoms. At the Fermi level it is so large that the named shells are a poor description. Most metals' empty p shells aren't projected on, so their neighbours' counts and shares take in part of that weight."]}, "run_times": {"this_property": ["Our DFT code, r²SCAN single point with density of states (9 atoms, 384 k-points, 2,250-point k-mesh for the density of states): 21 s on 16 vCPUs (Intel Xeon)."]}}